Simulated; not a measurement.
{"formula": "CaSnWO6", "space_group": "P-31c", "property": "orbital make-up of the electronic states", "method": {"name": "r²SCAN, with Löwdin's projections of the states", "program": "our DFT code", "known_error": "In our tests on 61 crystals, our DFT code and VASP agreed within 0.05 eV on a centre and 1 point on a share nine times in ten, but another choice of orbitals often changes a share by 10 to 60% of itself, and typically moves a centre by 0.1 eV, or by 0.3 for an early metal's d and 0.7 for a metal's p."}, "notes": ["Our DFT code projects the states on free atoms' orbitals, made orthogonal by Löwdin's method, and our own script averages over energy, so counts and shares are approximate.", "A shell's centre is the mean energy of the middle 80% of its filled states, over all its element's atoms, and its marks are the means around their 10% and 90% points. Its count includes its share of the bonds, so a formally empty shell has one too.", "What a shell has below the lowest energy that is counted, as in the 2s bands of N, O and F, is left out, so its count can be short.", "Energies are from the valence-band top, and states are counted down to −12 eV, or −17 for Sn 5s. A shell may have gaps between its marks, so its centre is a mean and needn't be a level. Weight in a distant band can pull a mark far out, and the centre too.", "The shares of the highest filled and the lowest empty state are means over any states that are degenerate with them. Those within 0.3 eV can differ, since a flatter band nearby can outweigh that state.", "The rest of the states lies in shells that aren't named, such as most elements' outer s, or in no orbital, as between the atoms. Most metals' empty p shells aren't projected on, so their neighbours' counts and shares take in part of that weight.", "The empty d shell of Ca is projected on for the shares, and not for the counts.", "The d shell of Ca is wide enough to take in part of the neighbours' states, so its weight in the filled states can be too high.", "These states are calculated without spin–orbit coupling, which would split Sn 5p and W 5d.", "The remaining notes are on the crystal's structure and ground state.", "In a wide-gap oxide of Ti, V, Nb, Ta, Mo or W, the gap in r²SCAN is typically 0 to 15% below the measured edge of absorption, by our tests."], "structure": {"cell": {"a": 5.296, "c": 9.887}, "sites": [["Ca", "2b", 0, 0, 0], ["Sn", "2c", "1/3", "2/3", 0.25], ["W", "2d", "2/3", "1/3", 0.25], ["O", "12i", 0.0189, 0.3803, 0.6408]], "relaxed_in": "r²SCAN", "starting_structure": "a calculated one from the Alexandria database"}, "values": {"filled_shells": {"Sn 5s": {"electrons_per_atom": 0.6, "centre_eV": -5.8, "lower_mark_eV": -6.3, "upper_mark_eV": -2.4}, "Sn 5p": {"electrons_per_atom": 0.8, "centre_eV": -3.63, "lower_mark_eV": -4.7, "upper_mark_eV": -1.4}, "W 5d": {"electrons_per_atom": 3.0, "centre_eV": -3.89, "lower_mark_eV": -5.2, "upper_mark_eV": -1.9}, "O 2p": {"electrons_per_atom": 5.0, "centre_eV": -1.92, "lower_mark_eV": -4.6, "upper_mark_eV": -0.3}}, "shares_within_0.3_eV_of_the_valence_band_top_percent": {"O 2p": 97, "Ca 3d": 1, "the rest": 2}, "shares_within_0.3_eV_of_the_conduction_band_bottom_percent": {"W 5d": 55, "O 2p": 20, "Sn 5s": 15, "Ca 3d": 2, "the rest": 8}, "shares_of_the_highest_filled_state_percent": {"O 2p": 97, "Ca 3d": 1, "the rest": 2}, "shares_of_the_lowest_empty_state_percent": {"W 5d": 57, "Sn 5s": 15, "O 2p": 14, "Ca 3d": 5, "the rest": 9}}, "ground_state": {"method": "r²SCAN", "program": "our DFT code", "energy_above_hull_meV_per_atom": 135, "magnetic_order": "none"}, "run_times": {"this_property": ["Our DFT code, r²SCAN single point with density of states, 2 runs (18 atoms, 108 k-points, 864-point k-mesh for the density of states): 13 to 16 s each on 16 vCPUs (AMD EPYC).", "Of these, the runs added for the analysis of the shells (methods run: r²SCAN) used 4.3 vCPU-minutes.", "Of these, the runs added for the analysis of the band edges (methods run: r²SCAN) used 3.5 vCPU-minutes.", "A calculation may also rest on runs that weren't added for it."]}}